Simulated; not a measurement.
{"step": "cyclo[CCCHCHCHCH]* → cyclo[CCCCHCHCH]* + H*", "face": "Al₃Ti(110)", "about": "Part of a network of reactions for the thermal atomic layer deposition of Al3Ti on itself. The slab was cut from the crystal at rev-vdW-DF2's lattice (a = 3.833, c = 8.610 Å), and is 8.1 Å thick, with its lowest 57% of atoms held and Al outermost. In rev-vdW-DF2 it had the lowest surface energy of 23 endings of 9 low-index faces that aren't polar, each in its smallest cell, at chemical potentials midway between those of the film's equilibria with its two neighbouring solids. In rev-vdW-DF2's tests of this slab with Cl, CO and an adatom, a finer k-mesh than the energies' moved an energy of adsorption by up to 0.03 eV (1.9%), a wider cell (where the site was the same) by 0.007 eV (0.5%), and more held layers by 0.07 eV (4.5%), where the percentages are of those energies' mean size.", "method": "Plane-wave PAW DFT in our DFT code. rev-vdW-DF2 made the structures and vibrations, from starts that learned potentials proposed, and r²SCAN+rVV10, optB88-vdW and RPBE are single points on those structures. optB88-vdW is close kin to rev-vdW-DF2, so their agreement shows little, and RPBE has no dispersion, so it binds large fragments too weakly. A star marks what is adsorbed. Each fragment is alone in its cell on a clean face, where a film that grows is crowded and rough. Energies are electronic, with no zero-point energy unless they say so. The slab is Al66Ti18, with its lowest 48 atoms held, in a cell of 1.40 nm² by 25 Å, with a dipole correction. Its k-mesh is 2×2 shifted for structures and 3×3 shifted for energies, which are extrapolated from a Gaussian smearing of 0.2 eV. Each energy had a search for lower electronic states. rev-vdW-DF2's also tested for a magnet, and the other methods have spin only where it found one. Wavenumbers are with the slab held still, so by the reduced mass the stretch of a bond to one of its atoms is too low, by up to about half where that atom is much the lighter. Reactants and products are each at their lowest found, and apart, from runs that aren't among those timed here. Atoms count as bonded within 1.22 times the sum of their covalent radii plus 0.1 Å, and hollows of different stacking aren't told apart.", "search": "The learned potential PET-MAD began 18 scans and 40 guesses with the bonds half made, and refined the lowest, which it also tried at 24 other places. Another learned potential climbed from 32 copies of the lowest tops. DFT tried 4 of the lowest paths, and a lower one may exist. Moves between sites and conformers are taken to be faster than the step. One calculator jumped between all these structures, which is the likely cause of any warning on its trajectory's energy.", "known_errors": ["Against 15 barriers of small molecules on Ru, Rh, Ir and NiAl, derived from measurements (three are those of functionals that match molecular beams, one of them RPBE), the mean absolute error was 0.41 eV (46% of the mean size) in rev-vdW-DF2, 0.50 (55%) in r²SCAN+rVV10, 0.35 (39%) in optB88-vdW and 0.16 (18%) in RPBE. On average rev-vdW-DF2 put the 7 from the gas 0.56 eV (77%) too low, the 5 splittings on the surface 0.29 eV (31%) too low and the 3 recombinations 0.28 eV (22%) too high. In rev-vdW-DF2, 29 differences between them of over 0.2 eV (0.87 on average) were 58% off, and 86% had the right sign. So rev-vdW-DF2 missed our pass mark (0.2 eV and 25%, with differences under 50% off and 85% right in sign). RPBE met it. Trends between faces are barely tested. No measured case had a halogen, a precursor or a large ligand, or was on Mo or a silicide.", "A random 162 steps were searched again on PET-MAD alone, about three times as hard and from another seed. In rev-vdW-DF2 its top was over 0.1 eV lower (about 14% of a typical barrier) in 24, and that much higher in 11. Only 10 of the lower ones were converged saddles that lead to the products, and those were at most 0.5 eV lower.", "As a test of the program alone, VASP made r²SCAN+rVV10 single points on the same structures for 1099 steps of smaller fragments without spin. Its barriers differed from our DFT code's by a mean 0.004 eV (0.6% of their mean size), and by at most 0.03."], "outcome": "The top is a saddle that was converged on DFT's forces, with a negative curvature along its mode. DFT relaxations from its two sides gave the structures before and after it. Those could stop at 0.05 eV/Å, so either may be a shelf and no true minimum.", "top_above_the_reactants_eV": {"rev-vdW-DF2": 1.58, "r²SCAN+rVV10": 1.66, "optB88-vdW": 1.72, "RPBE": 1.83, "range": "0.25 eV, 15% of their mean size (0.14 eV without RPBE)"}, "reaction_energy_eV": {"rev-vdW-DF2": 0.57, "r²SCAN+rVV10": 0.51, "optB88-vdW": 0.65, "RPBE": 0.68, "range": "0.17 eV, 28% of their mean size (0.14 eV without RPBE)", "signs": "agree"}, "rates": {"about": "By transition-state theory, at kT/h over the highest in free energy of the top and the two sides, with no tunnelling, diffusion or count of equivalent paths. Where two fragments meet, a constant is per site, and is to be multiplied by both coverages. The adsorbate's atoms vibrate harmonically on a rigid slab, with imaginary modes and those under 50 cm⁻¹ raised to that, which understates the entropy of what is loosely bound.", "°C": [200, 300, 400], "forward": {"rev-vdW-DF2_zero_point_change_to_the_top_eV": -0.22, "rev-vdW-DF2_prefactor_over_the_top_at_300_°C_per_s": "4.6e+12", "log10_rate_constant_per_s": {"rev-vdW-DF2": [-2.0, 0.7, 2.5], "r²SCAN+rVV10": [-2.8, 0.0, 1.9], "optB88-vdW": [-3.4, -0.5, 1.5], "RPBE": [-4.6, -1.5, 0.6], "range": [2.6, 2.2, 1.9], "range_without_RPBE": [1.4, 1.2, 1.0]}}, "backward": {"rev-vdW-DF2_zero_point_change_to_the_top_eV": -0.03, "rev-vdW-DF2_prefactor_over_the_top_at_300_°C_per_s": "9.6e+12", "log10_rate_constant_per_s": {"rev-vdW-DF2": [2.5, 4.4, 5.7], "r²SCAN+rVV10": [1.0, 3.1, 4.6], "optB88-vdW": [2.0, 3.9, 5.3], "RPBE": [1.0, 3.2, 4.7], "range": [1.5, 1.3, 1.1], "range_without_RPBE": [1.5, 1.3, 1.1]}}}, "in_rev-vdW-DF2": {"apart": {"cyclo[CCCHCHCHCH]*": "C to 1 Al (×2)", "cyclo[CCCCHCHCH]*": "C to 2 Al and 1 Ti (×2); C to 2 Al", "H*": "H to 2 Al and 1 Ti"}, "along_the_path": {"before": {"eV_against_the_top_on_the_structures_mesh": -0.7, "parting_C9–H10_Å": 1.09, "bonded": "C to 1 Al and 1 Ti; C to 2 Al"}, "top": {"eV_against_the_top_on_the_structures_mesh": 0.0, "parting_C9–H10_Å": 1.5, "bonded": "C to 2 Al and 1 Ti; C to 2 Al; C to 1 Al and 1 Ti; H to 1 Ti"}, "after": {"eV_against_the_top_on_the_structures_mesh": -0.56, "parting_C9–H10_Å": 2.82, "bonded": "C to 2 Al and 1 Ti; C to 2 Al; C to 1 Al and 1 Ti; H to 2 Al and 1 Ti"}}, "at_the_top": {"bonds_to_the_slab_Å": {"C1–Al(s)": [2.12, 2.13], "C1–Ti(s)": [2.24], "C2–Al(s)": [2.05, 2.2], "C9–Ti(s)": [2.18], "C9–Al(s)": [2.22], "H10–Ti(s)": [1.83]}, "own_bonds_Å": {"C1–C2": 1.45, "C2–C3": 1.43, "C3–C5": 1.39, "C5–C7": 1.41, "C1–C9": 1.44, "C7–C9": 1.41}, "bader_charge_e": -2.88, "bader_charges_e": {"C1": -1.07, "C2": -0.88, "C3": -0.02, "C5": -0.02, "C7": -0.04, "C9": -0.64}, "work_function_eV": {"clean": 4.3, "with_it": 3.98}, "d_band_centre_of_the_bonded_atoms_when_clean_eV": 1.23, "largest_move_of_a_slab_atom_Å": 0.37, "wavenumbers_cm-1": "918i 67 157 162 224 270 287 373 411 594 608 621 708 739 831 881 925 954 1020 1053 1147 1190 1274 1328 1419 1456 1477 3045 3061 3084", "structure_Å": "C1 0.00 0.00 0.40; C2 -0.94 -0.74 1.21; C3 -0.86 -0.52 2.62; H4 -1.56 -1.03 3.29; C5 0.05 0.39 3.16; H6 0.04 0.59 4.23; C7 1.00 1.07 2.36; H8 1.73 1.74 2.82; C9 1.03 0.82 0.97; H10 2.33 0.17 0.58; Ti(s) 1.62 0.42 -1.09; Al(s) -1.13 0.54 -1.31; Al(s) 0.36 -2.07 0.04; Al(s) -2.40 -1.66 0.11; Al(s) 0.38 2.74 0.07"}}, "run_times": ["a search for a fragment's poses with the learned potential PET-MAD (94 atoms): 659 s on 16 vCPUs (AMD EPYC).", "a search for a step's saddles with the learned potential PET-MAD (94 atoms): 1,711 s on 16 vCPUs (Intel Xeon).", "rev-vdW-DF2 search for a saddle and its ends in our DFT code, with the learned potential PET-MAD choosing the steps, 2 runs (94 atoms): 394 to 787 s each on 16 vCPUs (AMD EPYC).", "rev-vdW-DF2 relaxation of a slab in our DFT code (84 atoms): 22 s on 16 vCPUs (AMD EPYC).", "rev-vdW-DF2 single point on a slab in our DFT code, with a search for lower electronic states, 3 runs (84 to 94 atoms): 16 to 342 s each on 16 vCPUs (AMD EPYC, Intel Xeon).", "r²SCAN+rVV10 single point on a slab in our DFT code, with a search for lower electronic states, 2 runs (84 to 94 atoms): 87 to 217 s each on 16 vCPUs (AMD EPYC, Intel Xeon).", "optB88-vdW single point on a slab in our DFT code, with a search for lower electronic states, 2 runs (84 to 94 atoms): 23 to 36 s each on 16 vCPUs (AMD EPYC).", "RPBE single point on a slab in our DFT code, with a search for lower electronic states, 2 runs (84 to 94 atoms): 21 to 68 s each on 16 vCPUs (AMD EPYC, Intel Xeon).", "searches for saddles and their ends with a learned potential, and not DFT (94 atoms): 30 s on one shared H100.", "rev-vdW-DF2 force constants of an adsorbate by finite differences in our DFT code, 2 runs (94 atoms): 538 to 1,114 s each on 16 vCPUs (Intel Xeon)."]}